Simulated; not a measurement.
{"molecule": "ICl3", "what": "The cross section and rate for the ionisation of iodine trichloride by electrons, with its polarisability, in the gas", "formula": "Cl3I", "about": "Each species is calculated as one molecule in vacuum, in its lowest form found. Molecules are chosen to fill series, and some have never been made.", "series": ["The ions of MCl3, in the gas", "The ions of IClₙ, in the gas"], "method": {"structure": "The lowest form found of the neutral, a singlet, from starts that the learned potential OrbMol-v2 proposed. It was relaxed in ωB97X-D3(BJ), in PySCF.", "cross_section": "The binary-encounter-Bethe (BEB) model of Kim and Rudd (Phys. Rev. A 50, 3954), a formula with no fitted constant, on the binding and kinetic energies of Hartree–Fock orbitals from PySCF 2.15.1. Those are in def2-TZVP. The level with the largest share (92%) of the orbital that ωB97X-D3(BJ)'s ion lacks is moved to ωB97M-V's vertical ionisation energy, as is any that lies above that, and the others keep Hartree–Fock's energies, which are often too deep. The rates depend strongly on those levels, so they're rougher than the peak. It's the total over all the ions that a collision gives, but leaves out excitation followed by autoionisation. Orbitals of like energies are listed together. Atoms beyond Ne have that basis uncontracted, and SBKJC core potentials, after Huo and Kim (Chem. Phys. Lett. 319, 576). Ionisation from those cores is left out.", "on_G₀W₀'s_levels": "The same sum, on ωB97X-D3(BJ)'s orbitals in that basis, with their binding energies from PySCF's G₀W₀ (density-fitted, by analytic continuation), and with no level moved. Each estimates a band of the photoelectron spectrum, without spin–orbit coupling, though beyond about 20 eV a real band often breaks up into satellites. Levels that DFT puts deeper than 40 eV only keep DFT's energies, and are marked so. A level's make-up is Löwdin's, in the free atoms' orbitals.", "dipole_and_polarisability": "ωB97M-V without its VV10 term, in PySCF, with all electrons in x2c-TZVPPall and diffuse functions. The polarisability is the electronic part alone, from the dipole in small static fields."}, "checks_against_measurements": ["On 13 measured peak cross sections of main-group molecules (etchants, CO2 and halides of Si, Ga, Ge and Sn), BEB on Hartree–Fock's levels is off by a mean of 1.54 Å² (20.6%), and it misses the limits that were set beforehand (20% in values, 50% in their differences, and 85% of those with the right sign). Its mean signed error is -9.8%, and its largest is 3.71 Å². Its differences between related molecules are 38% off, and 10 of the 11 that are clearly not zero have the right sign. On those 13, BEB on G₀W₀'s levels is off by 22.7%, and misses the limits too. On 7 more (alcohols, oxides of nitrogen and C2H2), which are too few to judge, the two are off by 12.5% and 20.6%, or 16.1% and 19.5% with a rough value for SiMe4.", "The rates, and the cross sections away from the peak, aren't checked.", "On 240 measured photoelectron bands up to 20 eV, of 50 small closed-shell molecules with no metal (matched in order), G₀W₀ is off by a mean of 0.24 eV (1.6%) and at most 1.0 eV, which passes the limit of 3% that was set beforehand. On 58 measured first bands of closed shells, many with heavy atoms, G₀W₀ is off by a mean of 0.15 eV (1.3%) and at most 0.5 eV, which passes the limit of 3% that was set beforehand. Radicals' aren't checked.", "On 16 measured polarisabilities (of hydrides, halides, three metallocenes and OsO4), ωB97M-V is off by a mean of 0.31 Å³ (3.6%), which passes the limit of 6% that was set beforehand, as do its trends. It had no case like this one, so this counts as unchecked."], "vertical_ionisation_energy_eV": {"ωB97M-V": 10.45, "PBE0-D3(BJ)": 10.12, "r²SCAN-D4": 9.87, "B2GP-PLYP-D3(BJ)": 10.17, "CCSD(T)": 10.3}, "Hartree–Fock_orbitals_[binding_eV,kinetic_eV,electrons]": [[11.0, 22.2, 2, "moved to the ionisation energy"], [11.3, 24.4, 2], [12.4, 24.0, 4], [12.8, 22.4, 2], [13.4, 22.0, 2], [14.4, 22.4, 2], [15.6, 17.6, 2], [16.6, 18.9, 4], [25.3, 15.5, 2], [29.5, 14.1, 4], [32.4, 11.7, 2]], "BEB_cross_section_Å²": {"12 eV": 0.306, "15 eV": 1.91, "20 eV": 5.31, "30 eV": 9.75, "50 eV": 13.2, "70 eV": 13.7, "100 eV": 13.1, "200 eV": 9.98, "500 eV": 5.67, "1000 eV": 3.38}, "its_peak": {"eV": 68, "Å²": 13.7}, "BEB_rate_coefficient_for_Maxwellian_electrons_m³_per_s": {"kT = 2 eV": {"value": 2.7e-16, "with_the_methods'_highest_and_lowest_ionisation_energies": [2.7e-16, 3.2e-16]}, "kT = 3 eV": {"value": 2.5e-15, "with_the_methods'_highest_and_lowest_ionisation_energies": [2.5e-15, 2.8e-15]}, "kT = 5 eV": {"value": 1.8e-14, "with_the_methods'_highest_and_lowest_ionisation_energies": [1.8e-14, 1.9e-14]}, "kT = 10 eV": {"value": 9.7e-14, "with_the_methods'_highest_and_lowest_ionisation_energies": [9.7e-14, 1e-13]}}, "on_G₀W₀'s_levels": {"G₀W₀_levels_[binding_eV,kinetic_eV,electrons,make-up]": [[10.4, 22.9, 2, "63% Cl 3p, 36% I 5p"], [11.0, 25.0, 2, "88% Cl 3p"], [11.4, 24.8, 2, "99% Cl 3p"], [11.7, 23.0, 4, "98% Cl 3p"], [12.4, 22.5, 2, "85% Cl 3p"], [13.3, 22.3, 2, "97% Cl 3p"], [14.4, 16.7, 2, "51% Cl 3p, 48% I 5p"], [15.5, 19.0, 4, "55% Cl 3p, 34% I 5p"], [22.3, 16.3, 2, "52% Cl 3s, 40% I 5s"], [25.0, 14.2, 4, "85% Cl 3s"], [27.7, 11.2, 2, "55% Cl 3s, 35% I 5s"]], "BEB_cross_section_Å²": {"12 eV": 0.481, "15 eV": 2.67, "20 eV": 6.61, "30 eV": 11.6, "50 eV": 15.2, "70 eV": 15.5, "100 eV": 14.7, "200 eV": 11.1, "500 eV": 6.22, "1000 eV": 3.7}, "its_peak": {"eV": 64, "Å²": 15.6}, "BEB_rate_coefficient_for_Maxwellian_electrons_m³_per_s": {"kT = 2 eV": 3.8e-16, "kT = 3 eV": 3.4e-15, "kT = 5 eV": 2.3e-14, "kT = 10 eV": 1.2e-13}, "agreement": "Its first level, at 10.41 eV, is within 1% of ωB97M-V's vertical ionisation energy without its spin–orbit shift. Its peak is 14% above that on Hartree–Fock's levels, and its rate at kT = 3 eV is 33% above theirs."}, "in_ωB97M-V": {"dipole_moment_D": 0.31, "mean_polarisability_Å³": 13.7}, "atoms_in_ωB97X-D3(BJ)_Å": "I 0.000 0.000 0.000; Cl 0.381 -1.960 -1.364; Cl -0.347 2.039 1.254; Cl 0.584 1.282 -1.797", "run_times": ["ωB97X-D3(BJ) relaxations of a neutral species, with its vibrations, and its single points in four functionals and with spin–orbit coupling, and its ions at that structure, its Hartree–Fock orbitals and its dipole in small fields, in PySCF (4 atoms): 366 s on 4 vCPUs (AMD EPYC).", "ωB97X-D3(BJ) single points of a neutral and its cation, with the neutral's Hartree–Fock orbitals and G0W0 levels, in PySCF (4 atoms): 56 s on 4 vCPUs (AMD EPYC)."]}